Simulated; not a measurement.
{"formula": "Cu6Zn3As4S12", "space_group": "R3", "property": "piezoelectric response", "method": {"name": "r²SCAN, from the Berry phases and stresses of strained cells, the Born charges and the vibrations at Γ, at 0 K", "program": "dft", "known_error": "In our tests of r²SCAN on three crystals like wurtzite, d₃₃ was 2 to 20% from the measured one, and a soft crystal's coefficients, or those whose electrons' and atoms' parts largely cancel, can be much further off."}, "notes": ["The coefficients are the independent ones of one domain, in Voigt's notation, with x along a and y in the plane of a and b. e is for a held strain, and d for a free crystal. Both change sign in the inverted crystal.", "The remaining notes are on the crystal's structure and ground state.", "r²SCAN puts Cu's and Ag's filled d levels too high, so such a compound's gap is typically 0.6 to 1.1 eV too narrow, and can close."], "caution": "Some of these results are doubtful; see the notes after them.", "structure": {"cell": {"a": 13.43, "c": 9.141}, "sites": [["Cu", "9b", 0.037, 0.592, 0], ["Cu", "9b", 0.0526, 0.1674, 0.6776], ["Zn", "9b", 0.1067, 0.3584, 0.9963], ["As", "3a", 0, 0, 0.3121], ["As", "9b", 0.1629, 0.1168, 0.9969], ["S", "9b", 0.0311, 0.5977, 0.7501], ["S", "9b", 0.0453, 0.1694, 0.4274], ["S", "9b", 0.1052, 0.3551, 0.7393], ["S", "9b", 0.1921, 0.1317, 0.7541]], "relaxed_in": "r²SCAN", "starting_structure": "a calculated one from the Materials Cloud three-dimensional crystals database, as copied in the data set Massive Atomic Diversity"}, "values": {"largest_longitudinal_e_C_per_m2": 0.13, "largest_longitudinal_d_pC_per_N": 1.3, "largest_shear_d_pC_per_N": 2.0, "size_of_hydrostatic_d_pC_per_N": 1.2, "largest_longitudinal_g_mV_m_per_N": 11.8, "largest_thickness_coupling_k2_percent": 0.1, "largest_shear_thickness_coupling_k2_percent": 0.1, "largest_clamped_film_e31f_C_per_m2": 0.12, "largest_harvesting_figure_GPa": 0.14, "e_C_per_m2": {"e11": -0.03, "e14": 0.0, "e15": -0.05, "e22": -0.06, "e31": -0.12, "e33": 0.0}, "d_pC_per_N": {"d11": -0.2, "d14": 0.3, "d15": -1.4, "d22": -0.7, "d31": -0.9, "d33": 0.6}, "elastic_constants_GPa": {"C11": 118, "C12": 49.2, "C13": 40.8, "C33": 127, "C44": 28.2, "C14": -7.8, "C15": 7.4}}, "ground_state": {"method": "r²SCAN", "program": "dft", "energy_above_hull_meV_per_atom": 32, "magnetic_order": "none"}, "notes_on_the_results": {"notes": ["The longitudinal e is largest in size along (x, y, z) = (−0.13, 0.87, 0.47), at −0.13 C/m². Of that, −0.74 comes from the electrons with the atoms held, and +0.61 from the atoms' shifts, to which the vibration at 253 cm⁻¹ (75% S, by kinetic energy) gives +0.33.", "A plate's most nearly longitudinal thickness vibration has a coupling k² of up to 0.1%, with the plate's normal along (x, y, z) = (−0.10, 0.86, 0.49). Along it, the static permittivity with the cell held is 12.2, and the stiffness against stretching is 124 GPa. A shear thickness vibration's k² is up to 0.1%, with the normal along (x, y, z) = (0.37, 0.93, 0.00). Its motion is along (x, y, z) = (0.74, −0.32, −0.59), with an e of 0.08 C/m² in size and a stiffness at zero field of 41.9 GPa. The static permittivity along that normal is 12.3.", "In a film that its substrate holds in the plane, the transverse coefficient e₃₁,f, which is the charge on its faces for a stretch in the plane, is up to 0.12 C/m² in size, with the film's normal along (x, y, z) = (0.04, 0.00, 1.00). With that normal, e₃₁,f is −0.12 C/m² for any stretch in the plane. Of the −0.12, −0.67 comes from the electrons with the atoms held, and +0.55 from the atoms' shifts. The harvesting figure e₃₁,f²/ε is up to 0.14 GPa, with the normal along (x, y, z) = (0.04, 0.00, 1.00), where the film's relative permittivity is 12.1.", "In size, the largest longitudinal d is 1.3 pC/N, along (x, y, z) = (−0.09, 0.90, 0.42). The largest voltage coefficient g of a plate with electrodes on its faces, which is d over the free crystal's permittivity, both along its normal, is 11.8 mV m/N, along (x, y, z) = (−0.09, 0.90, 0.42). The largest shear coefficient of any cut is 2.0 pC/N in size, with the field along (x, y, z) = (0.41, 0.91, 0.00), and the shear in a plane that contains the field. The hydrostatic coefficient, which is the polarisation that an equal pressure on all sides gives, is 1.2 pC/N in size. For a field along the polar axis, in whichever sense gives the larger result, the least of the three principal strain coefficients is −0.6 pC/N. That is no further from zero than its error of 0.8 pC/N, so its sign isn't settled.", "The electrons' and the atoms' parts largely cancel, so e and the figures that follow from it are rough."]}, "run_times": {"this_property": ["r²SCAN DFPT Γ-point phonons, permittivity and Born charges with their ground state (25 atoms, 4×4×4 k-mesh, further k-points of its own for the field's response): 6.5 min on 16 vCPUs (AMD EPYC).", "r²SCAN single point with Berry-phase polarisation, 5 runs (25 atoms, 4×4×4 k-mesh): 18 to 89 s each on 16 vCPUs, summing to 4.0 min.", "Together these used 2.8 vCPU-hours."]}}